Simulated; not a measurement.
{"property": "core-level binding energies and their shifts (XPS)", "surface": "bare GaAs(110)", "species": "CO (carbon monoxide), adsorbed whole. Its C is bonded to 1 Ga of the surface.", "structure_from": "r²SCAN+rVV10 in our DFT code relaxed it, after a search with a learned potential. It's the lowest structure found in which the adsorbate stays whole, and its reactions, which may lead lower, weren't searched for. In that functional it lies at -0.49 eV from the clean slab and the free adsorbate.", "series": ["Core levels after adsorption of light diatomic gases on bare GaAs(110), changing the molecule", "Core levels after adsorption of CO on the bare (110) faces of zinc-blende semiconductors, changing the compound"], "slab": "The slab was cut from the bulk crystal, with 5 atomic layers and a bare, relaxed back. The lowest 2 are held. Here its cell has 30 Ga, 30 As, C and O in all, on 1.35 nm², which makes 0.74 of the added species per nm².", "definition": "A binding energy is the energy that takes one electron out of that atom's core shell, with the other electrons relaxed and the nuclei held, as in the main line of an X-ray photoelectron spectrum (XPS). It counts from the clean face's vacuum level, with the substrate's own lines held where they are on the clean face, as spectra are aligned in practice. A measured spectrum counts from the sample's Fermi level, and so lies several eV lower, so it's the distances between the lines here, the substrate's included, that compare with one. A shift is this line less the other, so that a positive one is a higher binding energy. Its initial-state part is the change in the depth of the shell's Kohn–Sham level without a hole, and its final-state part is the rest, which is negative where the hole is better screened. Satellites, multiplets and vibrations are left out.", "method": "Plane-wave PAW DFT in VASP 6.6.1, in r²SCAN, HSE06 and PBEsol, all on that one structure, with a cutoff of 450 eV, real-space projectors, Gaussian smearing of 0.05 eV, a shifted 2×2 mesh, and the Coulomb kernel cut off across the vacuum. The PAW files are Ga_d, As_GW, C and O. Each energy is the difference of two self-consistent total energies, with and without the hole (ΔSCF). The hole is spherical and has no spin, and the rest of the core is frozen. The runs have no spin. The electron leaves the slab. Our own classical correction turns the thin slab, with a hole in every cell, into a thick solid with one hole. It treats the hole as a charge in a layered dielectric (after Komsa and Pasquarello, Phys. Rev. Lett. 110, 095505, 2013), whose permittivity is the slab's own answer to a field in r²SCAN. With a hole the bands' fillings are held, with few or no empty bands, so VASP's warnings of too few bands and of their order are expected. The energy is minimised until a step gains under 3 meV, or for at most 16 steps (twice, if those still gain over 30), in PBEsol from the ground state's orbitals, and then in each other functional from the last one's. That aims at the state which grows out of the ground state, though where the hole pulls an empty level down, electrons can drift into it. HSE06 took one point of that mesh, plus r²SCAN's change from there to the whole mesh. Charges are Bader's, from critic2, and count the hole's own. They're only a rough guide to a shift, since a hole makes its atom's basin swell, and the border between two atoms of one element moves easily. So a species' gain of Bader electrons overstates what the hole draws from the slab, most of all where its atom is bonded to the surface. A bond here is a distance within about 0.4 Å of the sum of two covalent radii.", "scale": "The calculation gives only differences, so each functional is made to match one measured line of each element, which no shift depends on: C 1s at 290.84 eV in CH4 gas (as given by Wang and Chong, 2025); O 1s at 539.9 eV in H2O gas (as given by Ozaki et al., 2016); Ga 2p3/2 at 1116.4 eV from the Fermi level in gallium (as given by the X-Ray Data Booklet), with HSE06 made to match r²SCAN on GaMe3 gas instead; As 3d5/2 at 41.7 eV from the Fermi level in arsenic (as given by the X-Ray Data Booklet), with HSE06 made to match r²SCAN on AsH3 gas instead. ", "known_errors": "Our lab check was on bare and ended faces of Si, Ge, diamond and SiC, small organic molecules on Si and Ge, and bare III–V faces. r²SCAN missed 31 measured shifts between two lines of one element in one sample by 0.12 eV on average, or 25% of their mean size (HSE06 by 0.12 eV and PBEsol by 0.14 eV), and by 0.6 at most, and had the right sign in 24 of the 25 of 0.2 eV or more. It missed 6 distances between lines of unlike elements by 0.17 eV on average, or 0.06% (HSE06 by 0.16 eV and PBEsol by 0.24 eV), and by 0.3 at most. In a change of those from one species or surface to another it missed by 0.23 eV, or 25% of the changes' mean size. That met our own marks. It had no case like this one, with such a species on this sort of substrate, so these values' errors may be larger. The scale of Ga and As is set in a metallic crystal, and carries over to other materials less well. On such scales r²SCAN's binding energies of gases were off from measurements by -0.1 to +0.1 eV for Sn, -1.2 to -0.3 eV for Ti, -1.1 to -0.3 eV for Cr, +0.3 to +0.4 eV for Fe and +0.2 to +0.9 eV for Co (at most 0.3%), and no other element was tested. A distance between such a line and another element's has that error too, and shifts between like compounds should be surer. On the molecules by which we chose the PAW files, r²SCAN's shifts differed on average from those of all-electron PySCF, whose whole core relaxes, by 0.05 eV for C (1%; 10 molecules; 0.03 eV in the final-state part alone), 0.03 eV for O (2%; 8 molecules; 0.05 eV in the final-state part alone), 0.04 eV for Ga (2%; 4 molecules; 0.29 eV in the final-state part alone) and 0.07 eV for As (3%; 3 molecules; 0.03 eV in the final-state part alone). In tests on a few insulators and semiconductors, a line moved by 0.03 eV on average and 0.16 at most with the holes twice as far apart, at the same coverage (21 holes, in PBEsol); by 0.03 eV on average and 0.10 at most with a thicker slab (9 holes, in PBEsol); by 0.01 eV on average and 0.08 at most with a finer k-mesh (15 holes, in PBEsol); by 0.03 eV on average and 0.13 at most with a cutoff of 600 eV and exact projectors (9 holes, in r²SCAN). Between our thin slabs of one compound, the distance of the substrate's own lines from each other varies by up to about 0.4 eV (0.7 in SrTiO₃). No shift of a surface species from a free molecule was checked against measurements, and such a one also has the error of the face's vacuum level. The lines are for this coverage, and include the field of the species in the other cells. In three PBEsol tests outside metals, a quarter of the coverage moved a line by 0.14 to 0.37 eV, or 14 to 27% of the species' change to the vacuum level. A line also depends on its structure: bonds 0.02 Å shorter moved one molecule's Hf 4f by 0.22 eV.", "substrate": {"about": "Its own lines are of a hole on one atom near the clean slab's middle, which is only 4 Å under its outermost atoms, moved by their initial-state shifts to the mean of that element's atoms there.", "binding_energy_eV": {"Ga 2p3/2": {"r²SCAN": 1121.82, "HSE06": 1121.84, "PBEsol": 1121.66}, "As 3d5/2": {"r²SCAN": 45.7, "HSE06": 45.74, "PBEsol": 45.76}}, "electronic_permittivity_in_the_slab's_middle_in_r²SCAN": 12.1, "change_of_the_vacuum_level_from_the_clean_face's_in_r²SCAN_eV": -0.15}, "lines": [{"line": "C 1s", "atom": "C1", "which_is": "C in CO, bonded to O, and to Ga of the surface", "atoms_like_it_with_itself": 1, "bond_lengths_ang": {"O": [1.13], "surface Ga": [2.17]}, "height_over_the_clean_face's_outermost_heavy_atom_ang": 1.3, "doubt": "Its energy was slow to settle, probably as electrons drifted into a level that the hole pulls down. So every functional's value may include some or all of that transfer, and a measured line may be split, or lie higher. ", "binding_energy_eV": {"r²SCAN": 292.23, "HSE06": 292.86, "PBEsol": 292.01}, "shifts": [{"from": "free CO's C bonded to O", "eV": {"r²SCAN": -4.11, "HSE06": -3.66, "PBEsol": -4.38}, "initial-state_part_in_r²SCAN_eV": 1.56, "final-state_part_in_r²SCAN_eV": -5.67}], "in_r²SCAN": {"bader_charge_without_and_with_the_hole_e": [1.06, 0.47], "species'_gain_of_bader_electrons_with_the_hole": 0.94, "correction_for_the_hole's_images_already_included_eV": 2.04}}, {"line": "O 1s", "atom": "O2", "which_is": "O in CO, bonded to C", "atoms_like_it_with_itself": 1, "bond_lengths_ang": {"C": [1.13]}, "height_over_the_clean_face's_outermost_heavy_atom_ang": 2.3, "rerun": "So r²SCAN and HSE06 were run again from r²SCAN's own ground state, which stops sooner, with less of that transfer, and those are the values here. Where a transfer is real, the first value may be the better one. PBEsol's correction for the images takes the new dipole too. At first r²SCAN gave 539.16 eV.", "doubt": "Its energy was slow to settle, probably as electrons drifted into a level that the hole pulls down. So every functional's value may include some or all of that transfer, and a measured line may be split, or lie higher. ", "binding_energy_eV": {"r²SCAN": 539.28, "HSE06": 539.5, "PBEsol": 539.05}, "shifts": [{"from": "free CO's O bonded to C", "eV": {"r²SCAN": -3.37, "HSE06": -3.1, "PBEsol": -3.7}, "initial-state_part_in_r²SCAN_eV": 1.1, "final-state_part_in_r²SCAN_eV": -4.47}], "in_r²SCAN": {"bader_charge_without_and_with_the_hole_e": [-1.1, -0.67], "species'_gain_of_bader_electrons_with_the_hole": 0.8, "correction_for_the_hole's_images_already_included_eV": 2.21}}, {"line": "Ga 2p3/2", "atom": "Ga3", "which_is": "surface Ga bonded to 3 As, and to C of the species", "atoms_like_it_with_itself": 1, "bond_lengths_ang": {"As": [2.42, 2.45, 2.45], "species C": [2.17]}, "height_over_the_clean_face's_outermost_heavy_atom_ang": -0.5, "binding_energy_eV": {"r²SCAN": 1122.13, "HSE06": 1122.15, "PBEsol": 1121.95}, "shifts": [{"from": "the substrate's own line", "eV": {"r²SCAN": 0.31, "HSE06": 0.31, "PBEsol": 0.29}, "initial-state_part_in_r²SCAN_eV": 0.04, "final-state_part_in_r²SCAN_eV": 0.27}], "in_r²SCAN": {"bader_charge_without_and_with_the_hole_e": [0.74, 0.7], "correction_for_the_hole's_images_already_included_eV": 2.05}}], "agreement_of_the_functionals": {"shifts_whose_sign_they_agree_on": 3, "shifts_whose_sign_they_disagree_on": 0, "their_mean_span": "0.45 eV, or 17% of the shifts' mean size"}, "clean_face's_top_atoms'_binding_energies_in_r²SCAN_eV": ["Ga bonded to 3 As, 0.7 Å deep: 1122.11"], "structure": {"about": "In Å, with z along the outward normal. The atoms with lines are numbered, and the rest of the species and the slab's nearest atoms follow.", "cell_ang": [[11.98, 0.0, 0.0], [0.0, 11.295, 0.0], [0.0, 0.0, 21.0]], "atoms": ["C1 0.00 0.00 0.00", "O2 -0.01 -0.38 1.06", "Ga3 0.01 1.22 -1.80", "As 0.01 -0.48 -3.53", "As 2.01 2.53 -1.25", "As -1.99 2.53 -1.25", "Ga -1.99 3.73 -3.41", "Ga 2.01 3.73 -3.40"]}, "run_times": ["the ground state of a slab in VASP, in PBEsol and then r²SCAN, with its answer to a field (62 atoms): 818 s on 16 vCPUs (Intel Xeon).", "the ground state of a slab in VASP, in PBEsol and then r²SCAN and then HSE06 (62 atoms): 1,364 s on 16 vCPUs (AMD EPYC).", "a core hole of a slab in VASP, in PBEsol and then r²SCAN, 3 runs (62 atoms): 420 to 964 s each on 16 vCPUs (AMD EPYC, Intel Xeon).", "a core hole of a slab in VASP, in PBEsol and then r²SCAN and then HSE06, 3 runs (62 atoms): 665 to 1,022 s each on 16 vCPUs (AMD EPYC).", "a core hole of a slab in VASP, in r²SCAN (62 atoms): 615 s on 16 vCPUs (AMD EPYC).", "a core hole of a slab in VASP, in r²SCAN and then HSE06 (62 atoms): 729 s on 16 vCPUs (Intel Xeon)."]}